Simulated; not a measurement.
{"formula": "GdH2Br", "space_group": "R-3m", "property": "refractive index and optical absorption", "method": {"name": "r²SCAN+rVV10 by independent particles, moved to HSE06's gap, without excitons, local fields, phonons or spin–orbit coupling", "program": "dft", "known_error": "We have no test on magnets, and in our tests on 54 other crystals with direct gaps over 1.2 eV, it missed the refractive index measured below the gap by 3% on average."}, "notes": ["In a magnet one shift for all transitions is crude, and those within an ion's own shell, which colour many such crystals, are missing. Local fields would lower the index and the absorption most for light polarised perpendicular to its layers. In our tests on four layered semiconductors, that index less the one within the layers was 0.2 to 0.6 too high, so a large birefringence may be half the real one, and a small one many times too small or of the wrong sign. r²SCAN+rVV10 misplaces the f levels of Gd, so the transitions from or to them are unreliable.", "The onsets share the error of HSE06's gap. In our tests on 150 semiconductors to which it gave 1 to 4 eV, HSE06 missed the measured gap by 0.3 eV on average, and was up to about 1 eV too narrow in ionic ones.", "The remaining notes are on the crystal's structure and ground state.", "The gap in r²SCAN+rVV10 is typically 20 to 30% too narrow, by our tests.", "r²SCAN+rVV10 can choose the wrong magnetic order, or give one to a crystal that really has none."], "caution": "Some of these results are doubtful; see the notes after them.", "values": {"refractive_index_at_long_wavelengths": 2.22, "electronic_permittivity": 4.95, "refractive_index_at_589_nm": 2.33, "refractive_index_at_589_nm_by_polarisation": {"across c": 2.39, "along c": 2.22}, "birefringence_at_long_wavelengths": 0.121, "birefringence_at_589_nm": 0.169, "abbe_number": null, "onset_of_direct_absorption_at_1_per_μm_eV": 2.98, "onset_above_band_gap_eV": 0.45, "onset_of_direct_absorption_at_10_per_μm_eV": 3.39, "direct_absorption_at_589_nm_per_μm": 0, "efficiency_of_an_ideal_solar_cell_0.5_μm_thick_by_direct_absorption_percent": 4.4}, "structure": {"cell": {"a": 3.791, "c": 30.956}, "sites": [["Gd", "6c", 0, 0, 0.1143], ["H", "6c", 0, 0, 0.187], ["H", "6c", 0, 0, 0.4543], ["Br", "6c", 0, 0, 0.282]], "relaxed_in": "r²SCAN+rVV10", "starting_structure": "a calculated one, made by putting other elements into a structure from the Materials Project or the Crystallography Open Database and relaxing it with the learned potential PET-OMat"}, "ground_state": {"method": "r²SCAN+rVV10", "program": "dft", "energy_above_hull_meV_per_atom": 0, "magnetic_order": "antiferromagnetic"}, "notes_on_the_results": {"notes": ["Every transition is moved up by 0.74 eV, which makes the least direct gap 2.89 eV, as in HSE06. The band gap in HSE06 is 2.54 eV, and without phonons nothing is absorbed between the two.", "The transition across r²SCAN+rVV10's least direct gap is weak: its Kane energy 2|p|²/m is 0.41 eV, as a mean over polarisations (0.55 across c and 0.13 along c). The first transition at that point whose mean Kane energy is 1 eV or more lies 0.16 eV higher.", "Some polarisation reaches 1 per μm at 2.90 eV, and at 3.05 eV all of them do, a spread of 0.15 eV. By axis, it is first reached at 2.93 eV across c and 3.05 eV along c.", "Up to 10 eV, the mean ε₂, smoothed by 0.1 eV, has peaks of 2.0 at 3.5 eV, 5.3 at 5.6 eV and 6.8 at 7.7 eV.", "The mean index rises by 0.1031 from 656 to 486 nm, for an Abbe number of 12.9, which doesn't count, since with phonons the crystal would absorb some of that light across its indirect gap.", "Sunlight (AM1.5G) offers 5.8 mA/cm² above the band gap of 2.54 eV, of which a film 500 nm thick on a mirror, with no reflection at its front, absorbs 2.2 by direct transitions. With only the radiative loss of a perfect absorber with that gap, a film's efficiency would be 4.4%. With so indirect a gap a real film also absorbs with a phonon's help, as silicon does, and could be far more efficient.", "The order of its spins splits polarisations that the given structure makes alike, so the spread of the onsets is unsure, and the birefringence may owe something to that order."]}, "run_times": {"this_property": ["HSE06 single point with band energies (16 atoms, 30 k-points, bands at 6 k-points, spin-polarised): 21 s on 16 vCPUs (AMD EPYC).", "r²SCAN+rVV10 single point with independent-particle optics (16 atoms, 196 k-points, 155 bands, k·p interpolation between the k-points, spin-polarised): 87 s on 16 vCPUs (Intel Xeon).", "r²SCAN+rVV10 single point with independent-particle optics (16 atoms, 196 k-points, 1 k-point for the optics, 73 empty bands, spin-polarised): 38 s on 16 vCPUs (Intel Xeon).", "Together these used 39 vCPU-minutes."]}}